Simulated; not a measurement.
{"formula": "Na3Cr2TiTe6", "space_group": "C2/m", "property": "band gap", "method": {"name": "HSE06, without phonons or spin–orbit coupling", "program": "dft", "known_error": "In our tests on 44 magnetic insulators of 3d metals, HSE06 missed the measured gap, mostly an edge of absorption, by 0.7 eV on average, and was usually too wide."}, "notes": ["The least direct gap is taken within one spin.", "Spin–orbit coupling, which is left out, may narrow or close this gap.", "In our tests on 257 tellurides, it took 0.2 eV off the gap in the median, and up to 0.6.", "HSE06's band edges were sought on its k-mesh, at points where the ground state's bands lie at or near their edges, and where its own levels pointed to a narrower gap. So a place that symmetry doesn't fix is usually taken from those bands, and is only rough.", "HSE06 can open a false gap in a magnetic chalcogenide, pnictide or intermetallic compound of V, Cr, Fe, Co or Ni that is really a metal, or make a real gap far too wide: in one of our tests three times the measured one.", "HSE06 with spin–orbit coupling isn't set up here for magnets.", "Coordinates of k are in the reciprocal axes of the conventional cell.", "The remaining notes are on the crystal's structure and ground state.", "r²SCAN+rVV10 can choose the wrong magnetic order, or give one to a crystal that really has none."], "caution": "The crystal's structure or ground state is in some doubt; see the notes after the results.", "values": {"band_gap_eV": 0.53, "gap_type": "indirect", "valence_top_at": "Γ", "conduction_bottom_at": "near k = (0, 0.51, 0)", "least_direct_gap_eV": 0.8, "least_direct_gap_at": "Γ", "band_gap_with_spin_orbit_eV": null}, "structure": {"cell": {"a": 7.094, "b": 12.139, "c": 7.682, "beta": 107.63}, "sites": [["Na", "2a", 0, 0, 0], ["Na", "4g", 0, 0.3354, 0], ["Cr", "4h", 0, 0.1675, 0.5], ["Ti", "2d", 0, 0.5, 0.5], ["Te", "4i", 0.2274, 0, 0.7067], ["Te", "8j", 0.2403, 0.3304, 0.708]], "relaxed_in": "r²SCAN+rVV10", "starting_structure": "a calculated one from the Alexandria database"}, "ground_state": {"method": "r²SCAN+rVV10", "program": "dft", "energy_above_hull_meV_per_atom": 20, "band_gap_eV": 0.11, "band_gap_with_spin_orbit_eV": 0.0, "magnetic_order": "ferromagnetic", "kind_of_order_is_decided_in_this_method": false}, "notes_on_the_results": {"notes": ["At their nearest, the two edges' k-points lie 0.26 Å⁻¹ apart.", "Both edges belong to the majority spin.", "The remaining notes are on the crystal's structure and ground state.", "The magnetic order is undecided, since the lowest states are too close to rank with confidence.", "The gap depends on the order: in r²SCAN+rVV10 and on the same k-points, another state, with opposed spins and no net moment, has a gap that is 0.14 eV wider.", "Calculated moments can open a gap as narrow as this crystal's in one that is really a metal, as r²SCAN's do in TaSe₂, though a real gap may also be wider."]}, "run_times": {"this_property": ["HSE06 single point with band energies, 3 runs (12 atoms, 3×3×3 k-mesh, spin-polarised): from 44 s (bands at 14 k-points) to 2.4 min (bands at 5 k-points) on 16 vCPUs, summing to 4.0 min.", "PBEsol+U single point, 6 runs (12 atoms, 8 k-points, spin-polarised): 4 to 7 s each on 4 vCPUs (AMD EPYC), summing to 36 s.", "PBEsol+U search for the lowest filling of the orbitals (12 atoms, 8 k-points, spin-polarised, light settings): 66 s on 4 vCPUs (AMD EPYC).", "Together these used 70 vCPU-minutes."]}}